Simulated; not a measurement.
{"material": "amorphous Si₂Ta₂O₉ on Si₃Ge", "family": "amorphous insulators on silicon, germanium and other cubic channels", "design": {"channel": "Si3Ge", "host": "Ta", "guest": "Si", "share": 0.5, "nitrogen": 0}, "what": "one periodic stack of amorphous Si₂Ta₂O₉ and Si₃Ge(001), with two interfaces", "formula": "Ta18Ge24O97Si82", "method": "A stack is periodic, with two abrupt interfaces on Si₃Ge(001), and has no native oxide, interlayer, hydrogen or fixed charge. The insulator has just enough extra anions to take the electrons of the faces' cut bonds. The channel is an unstrained, ordered cell of eight atoms, and not a random alloy. The insulator was melted and quenched between the faces by the learned potential PET-MAD, with every mass set to 25 u, under restraints that keep the channel whole, its back bonds free of anions, the anions apart and the film unpolarised. Then r²SCAN relaxed it for up to about eight steps at one k-point, with the channel's inner planes held, and lined up the two sides by the potentials at their atoms. The insulator's edges are medians over 6 cells of the glass alone, which PET-MAD quenched and r²SCAN relaxed. They are from PBE0 with 1/ε∞ of exact exchange, in one snapshot of PET-MAD's zero-point and 300 K vibrations. The channel's edges are HSE06's at r²SCAN's lattice, with the valence edge raised as spin–orbit coupling raises r²SCAN's. The code is our DFT code, but for the channel's lattice and spin–orbit shift and the glass's ε∞, which are VASP's.", "check_against_measurements": {"summary": "This method failed its check, against internal photoemission from one group on 12 channels and photoemission from seven groups on silicon. Between channels, a change in the insulator's conduction edge over the channel's valence edge was 0.68 eV off (root mean square), where 0.5 was allowed and predicting no change gives 0.70. A change of insulator was 0.69 eV off for electrons, against 0.64, and 0.87 for holes, against 0.92. Without silica, both were about twice as far off as predicting no change. Against internal photoemission, the conduction edges of insulators other than silica lay 0.5 eV too low on silicon, on average, and 0.5 eV too high on germanium. Barriers for holes were 0.7 eV too high on average, and Al₂O₃'s and HfO₂'s on silicon 0.9 to 2.3 eV too high. Nine of the alloy channels weren't compared, SiGe among them. The channel's gap, which the barrier for electrons subtracts, is unchecked, as are the density, the permittivity and the bonds.", "properties": {}}, "caveats": ["The potential feels no long-range field, and it sets where the ions near the interface end up, and so the interface's dipole. Melting eight pairs again in r²SCAN moved their mean barriers by up to 0.7 eV, and the standard errors leave that out.", "A stack has a gap if r²SCAN gives it over 0.3 eV at its one k-point. The others are averaged in, and the mean is unsound if they are the majority.", "By our own rule, a cell is partly crystallised if its cations' strongest Bragg peak is over half a perfect crystal's. Glassy ones have 0.15 to 0.4 of it, and some lie between.", "The hybrid's gaps of these glasses can miss those of real films by about 2 eV either way. Silica's is 9.9 eV against a measured 8.9 (Afanas'ev and Stesmans, 2000)."], "against_photoemission": "This very pair wasn't compared. In the check's Si₀.₆Hf₀.₄O₂ on Si, the insulator's conduction edge over the channel's valence edge is 0.28 eV above one group's measured value, and the barrier for holes is 1.22 eV above one group's measured value. In the check's SiO₂ on Si, the insulator's conduction edge over the channel's valence edge is 0.11 eV below the median of 3 series of measurements (whose values span 0.2 eV), and the barrier for holes is 1.13 eV above the median of 5 series of measurements (whose values span 0.5 eV). In the check's Ta₂O₅ on Si, the barrier for holes is 0.53 eV above one group's measured value. This design may miss by another amount.", "this_stack": {"electron_barrier_ev": 0.31, "hole_barrier_ev": 5.533, "r2scan_gap_at_one_k_point_ev": 0.045}, "mean_of_all_stacks": {"electron_barrier_ev": 1.018, "hole_barrier_ev": 4.824, "percent_with_a_gap": 60.0}, "partly_crystallised": false, "strongest_bragg_peak_of_the_cations": 0.215, "mean_atom_of_the_channel_faces": {"bonds_to_insulator_anions": 2.188, "bonds_to_insulator_cations": 0.0, "bonds_along_the_face": 0.0, "share_with_under_four_bonds": 0.0}, "largest_force_left_ev_angstrom": 0.04, "quench_ps": 13.8, "structure_from_learned_potential": {"lattice_angstrom": [[10.99, 0.0, 0.0], [0.0, 10.99, 0.0], [0.0, 0.0, 35.411]], "sites_fractional": [["Si", 0.034, 0.0298, 0.3902], ["Si", 0.2313, 0.241, 0.3864], ["Si", 0.957, 0.4502, 0.385], ["Si", 0.2508, 0.7797, 0.3873], ["Si", 0.4771, 0.9758, 0.3883], ["Si", 0.7451, 0.2557, 0.3854], ["Si", 0.5204, 0.5369, 0.3918], ["Si", 0.7669, 0.6945, 0.3931], ["Ge", 0.1181, 0.3697, 0.3475], ["Si", 0.3787, 0.1278, 0.3507], ["Ge", 0.1214, 0.8869, 0.3471], ["Si", 0.3766, 0.6399, 0.3526], ["Ge", 0.6078, 0.378, 0.351], ["Si", 0.873, 0.1194, 0.3524], ["Ge", 0.6389, 0.8605, 0.3573], ["Si", 0.8776, 0.6066, 0.3451], ["Si", 0.9933, 0.2426, 0.3101], ["Ge", 0.2545, 0.0066, 0.3092], ["Si", 0.9985, 0.7492, 0.3109], ["Ge", 0.2534, 0.5052, 0.3125], ["Si", 0.4958, 0.2495, 0.3105], ["Ge", 0.7496, 0.9927, 0.3129], ["Si", 0.5049, 0.7531, 0.3123], ["Ge", 0.7416, 0.4927, 0.3087], ["Si", 0.1236, 0.1264, 0.2716], ["Si", 0.3764, 0.3736, 0.2716], ["Si", 0.1236, 0.6264, 0.2716], ["Si", 0.3764, 0.8736, 0.2716], ["Si", 0.6236, 0.1264, 0.2716], ["Si", 0.8764, 0.3736, 0.2716], ["Si", 0.6236, 0.6264, 0.2716], ["Si", 0.8764, 0.8736, 0.2716], ["Si", 0.9986, 0.0014, 0.2336], ["Si", 0.2514, 0.2486, 0.2336], ["Si", 0.9986, 0.5014, 0.2336], ["Si", 0.2514, 0.7486, 0.2336], ["Si", 0.4986, 0.0014, 0.2336], ["Si", 0.7514, 0.2486, 0.2336], ["Si", 0.4986, 0.5014, 0.2336], ["Si", 0.7514, 0.7486, 0.2336], ["Ge", 0.1236, 0.3736, 0.1948], ["Si", 0.3764, 0.1264, 0.1948], ["Ge", 0.1236, 0.8736, 0.1948], ["Si", 0.3764, 0.6264, 0.1948], ["Ge", 0.6236, 0.3736, 0.1948], ["Si", 0.8764, 0.1264, 0.1948], ["Ge", 0.6236, 0.8736, 0.1948], ["Si", 0.8764, 0.6264, 0.1948], ["Si", 0.9986, 0.2486, 0.1552], ["Ge", 0.2514, 0.0014, 0.1552], ["Si", 0.9986, 0.7486, 0.1552], ["Ge", 0.2514, 0.5014, 0.1552], ["Si", 0.4986, 0.2486, 0.1552], ["Ge", 0.7514, 0.0014, 0.1552], ["Si", 0.4986, 0.7486, 0.1552], ["Ge", 0.7514, 0.5014, 0.1552], ["Si", 0.1236, 0.1264, 0.1164], ["Si", 0.3764, 0.3736, 0.1164], ["Si", 0.1236, 0.6264, 0.1164], ["Si", 0.3764, 0.8736, 0.1164], ["Si", 0.6236, 0.1264, 0.1164], ["Si", 0.8764, 0.3736, 0.1164], ["Si", 0.6236, 0.6264, 0.1164], ["Si", 0.8764, 0.8736, 0.1164], ["Si", 0.0002, 0.9993, 0.079], ["Si", 0.2521, 0.2513, 0.0788], ["Si", 0.9986, 0.4995, 0.0767], ["Si", 0.2568, 0.7458, 0.0787], ["Si", 0.5021, 0.9955, 0.077], ["Si", 0.7516, 0.2531, 0.0782], ["Si", 0.4925, 0.5041, 0.0777], ["Si", 0.7516, 0.7485, 0.0788], ["Ge", 0.1246, 0.3642, 0.0371], ["Si", 0.3851, 0.1355, 0.0415], ["Ge", 0.1231, 0.8668, 0.0415], ["Si", 0.3885, 0.6419, 0.0373], ["Ge", 0.6205, 0.3779, 0.0396], ["Si", 0.8882, 0.1345, 0.0415], ["Ge", 0.6208, 0.8583, 0.0362], ["Si", 0.8951, 0.6507, 0.041], ["Si", 0.0229, 0.2213, 0.9955], ["Ge", 0.236, 0.0246, 0.0076], ["Si", 0.0717, 0.7323, 0.9902], ["Ge", 0.2385, 0.5198, 0.003], ["Si", 0.5364, 0.217, 0.0008], ["Ge", 0.7583, 0.0082, 0.0052], ["Si", 0.5542, 0.7453, 0.9785], ["Ge", 0.7413, 0.5397, 0.0096], ["O", 0.1017, 0.3913, 0.8397], ["O", 0.6388, 0.1137, 0.9944], ["Si", 0.5544, 0.9126, 0.9087], ["O", 0.4941, 0.7946, 0.6861], ["Si", 0.1016, 0.8789, 0.4581], ["Si", 0.5753, 0.4268, 0.8838], ["O", 0.0713, 0.0679, 0.8151], ["O", 0.9613, 0.2697, 0.9566], ["O", 0.1253, 0.665, 0.7241], ["O", 0.2489, 0.8127, 0.6775], ["Ta", 0.7048, 0.0563, 0.5352], ["Ta", 0.2739, 0.8561, 0.9317], ["O", 0.5909, 0.9516, 0.5537], ["Ta", 0.8364, 0.3656, 0.9309], ["O", 0.7045, 0.4514, 0.9035], ["O", 0.5396, 0.4015, 0.6938], ["Ta", 0.9932, 0.9807, 0.5843], ["O", 0.9502, 0.0654, 0.8888], ["O", 0.47, 0.5116, 0.9026], ["Si", 0.2054, 0.3996, 0.8089], ["O", 0.9072, 0.2895, 0.751], ["O", 0.8582, 0.01, 0.6727], ["Ta", 0.0644, 0.6394, 0.4361], ["O", 0.1069, 0.6354, 0.8456], ["O", 0.435, 0.7002, 0.9522], ["O", 0.1486, 0.4423, 0.7672], ["O", 0.5994, 0.6077, 0.6572], ["O", 0.5145, 0.037, 0.4299], ["O", 0.4195, 0.2826, 0.6348], ["Si", 0.5948, 0.1337, 0.453], ["Si", 0.8588, 0.8662, 0.6602], ["O", 0.9792, 0.7928, 0.9601], ["O", 0.6425, 0.3821, 0.612], ["O", 0.6664, 0.7376, 0.8063], ["O", 0.9566, 0.7995, 0.6881], ["O", 0.4119, 0.8885, 0.8992], ["O", 0.3688, 0.2265, 0.7292], ["O", 0.2728, 0.8202, 0.8207], ["Si", 0.5319, 0.6858, 0.7971], ["O", 0.6312, 0.8496, 0.8744], ["O", 0.2638, 0.2705, 0.7982], ["O", 0.9761, 0.2205, 0.6836], ["Si", 0.5941, 0.7522, 0.6553], ["O", 0.3924, 0.97, 0.6468], ["Ta", 0.3319, 0.9108, 0.776], ["O", 0.7244, 0.8127, 0.6638], ["O", 0.3043, 0.1613, 0.5151], ["O", 0.8495, 0.2237, 0.8198], ["O", 0.0882, 0.5855, 0.9925], ["O", 0.0345, 0.7618, 0.4763], ["O", 0.5579, 0.1017, 0.6113], ["O", 0.8445, 0.9282, 0.8228], ["O", 0.1711, 0.9616, 0.4893], ["O", 0.4513, 0.303, 0.5502], ["O", 0.7762, 0.3593, 0.691], ["Ta", 0.7062, 0.4707, 0.6549], ["Ta", 0.9299, 0.0768, 0.8364], ["Si", 0.8402, 0.3344, 0.7894], ["O", 0.7045, 0.3745, 0.7784], ["O", 0.8352, 0.5403, 0.6377], ["O", 0.1186, 0.1132, 0.9838], ["Ta", 0.9783, 0.5203, 0.8495], ["O", 0.6809, 0.2108, 0.4253], ["Si", 0.9071, 0.3248, 0.707], ["O", 0.512, 0.2167, 0.481], ["O", 0.368, 0.9533, 0.7236], ["O", 0.9457, 0.4434, 0.8954], ["O", 0.1348, 0.1358, 0.4005], ["O", 0.5397, 0.2835, 0.887], ["O", 0.8162, 0.4564, 0.9728], ["Si", 0.3145, 0.4434, 0.4472], ["O", 0.0781, 0.1158, 0.5534], ["O", 0.3836, 0.0715, 0.7887], ["Ta", 0.4772, 0.9553, 0.5998], ["O", 0.4572, 0.7917, 0.7732], ["O", 0.9098, 0.8674, 0.6166], ["O", 0.29, 0.6689, 0.8994], ["O", 0.5871, 0.4533, 0.8392], ["O", 0.2001, 0.8018, 0.4329], ["Si", 0.5768, 0.4222, 0.7951], ["O", 0.1224, 0.6614, 0.3878], ["Ta", 0.2102, 0.0315, 0.5354], ["O", 0.502, 0.2447, 0.9567], ["Ta", 0.9482, 0.9276, 0.9261], ["O", 0.1231, 0.8957, 0.5657], ["O", 0.4891, 0.3064, 0.7868], ["O", 0.9922, 0.4862, 0.4285], ["O", 0.8596, 0.836, 0.8939], ["O", 0.6733, 0.2047, 0.5568], ["O", 0.9958, 0.4445, 0.7007], ["Si", 0.9866, 0.0831, 0.67], ["O", 0.8803, 0.7035, 0.4221], ["O", 0.6456, 0.6311, 0.9794], ["O", 0.597, 0.8537, 0.9488], ["O", 0.8511, 0.353, 0.3955], ["O", 0.6868, 0.0618, 0.4827], ["O", 0.3473, 0.9789, 0.5671], ["Ta", 0.401, 0.3281, 0.6865], ["O", 0.1291, 0.9124, 0.9125], ["Si", 0.5868, 0.1978, 0.9214], ["Ta", 0.2835, 0.6671, 0.8447], ["O", 0.346, 0.3892, 0.4892], ["O", 0.8553, 0.6475, 0.85], ["O", 0.6434, 0.6132, 0.4053], ["O", 0.3175, 0.9772, 0.9654], ["O", 0.8387, 0.9967, 0.9602], ["O", 0.0311, 0.0816, 0.6262], ["O", 0.2119, 0.5479, 0.4517], ["O", 0.9038, 0.4567, 0.8054], ["O", 0.4551, 0.6736, 0.836], ["Ta", 0.5406, 0.2639, 0.5935], ["O", 0.5366, 0.5528, 0.776], ["O", 0.4425, 0.4933, 0.4291], ["O", 0.0147, 0.9633, 0.4317], ["O", 0.7312, 0.2279, 0.9277], ["O", 0.1694, 0.8811, 0.757], ["O", 0.3688, 0.8792, 0.3949], ["Ta", 0.768, 0.7953, 0.8469], ["O", 0.2763, 0.4493, 0.6905], ["O", 0.0863, 0.0075, 0.6944], ["O", 0.207, 0.7575, 0.9695], ["O", 0.2966, 0.511, 0.8194], ["O", 0.5442, 0.8033, 0.6143], ["O", 0.5765, 0.0573, 0.9095], ["Si", 0.3774, 0.584, 0.9294], ["Ta", 0.1134, 0.8423, 0.7084], ["Si", 0.3792, 0.8845, 0.684], ["O", 0.2757, 0.3234, 0.4225], ["Si", 0.4025, 0.2685, 0.5072], ["O", 0.858, 0.0001, 0.5497], ["Ta", 0.1402, 0.5024, 0.7195], ["Si", 0.3798, 0.2161, 0.7762], ["O", 0.2987, 0.4955, 0.9555]]}, "structure_after_r2scan": {"lattice_angstrom": [[10.99, 0.0, 0.0], [0.0, 10.99, 0.0], [0.0, 0.0, 35.411]], "sites_fractional": [["Si", 0.0348, 0.0302, 0.39], ["Si", 0.2322, 0.2386, 0.3863], ["Si", 0.9575, 0.4506, 0.3845], ["Si", 0.2518, 0.7793, 0.3864], ["Si", 0.4755, 0.9745, 0.3868], ["Si", 0.7475, 0.2578, 0.3839], ["Si", 0.522, 0.5371, 0.3909], ["Si", 0.7658, 0.6961, 0.3922], ["Ge", 0.1195, 0.3694, 0.3479], ["Si", 0.3783, 0.1277, 0.3502], ["Ge", 0.12, 0.8864, 0.3469], ["Si", 0.3779, 0.6385, 0.3522], ["Ge", 0.6083, 0.3788, 0.3503], ["Si", 0.8746, 0.1195, 0.3523], ["Ge", 0.6394, 0.8621, 0.3571], ["Si", 0.8772, 0.607, 0.3452], ["Si", 0.9944, 0.2433, 0.3101], ["Ge", 0.2537, 0.0067, 0.309], ["Si", 0.9978, 0.7481, 0.3105], ["Ge", 0.2541, 0.5049, 0.3122], ["Si", 0.4959, 0.2493, 0.31], ["Ge", 0.7504, 0.9942, 0.3125], ["Si", 0.5053, 0.7529, 0.3121], ["Ge", 0.7427, 0.4935, 0.3083], ["Si", 0.1236, 0.1264, 0.2716], ["Si", 0.3764, 0.3736, 0.2716], ["Si", 0.1236, 0.6264, 0.2716], ["Si", 0.3764, 0.8736, 0.2716], ["Si", 0.6236, 0.1264, 0.2716], ["Si", 0.8764, 0.3736, 0.2716], ["Si", 0.6236, 0.6264, 0.2716], ["Si", 0.8764, 0.8736, 0.2716], ["Si", 0.9986, 0.0014, 0.2336], ["Si", 0.2514, 0.2486, 0.2336], ["Si", 0.9986, 0.5014, 0.2336], ["Si", 0.2514, 0.7486, 0.2336], ["Si", 0.4986, 0.0014, 0.2336], ["Si", 0.7514, 0.2486, 0.2336], ["Si", 0.4986, 0.5014, 0.2336], ["Si", 0.7514, 0.7486, 0.2336], ["Ge", 0.1236, 0.3736, 0.1948], ["Si", 0.3764, 0.1264, 0.1948], ["Ge", 0.1236, 0.8736, 0.1948], ["Si", 0.3764, 0.6264, 0.1948], ["Ge", 0.6236, 0.3736, 0.1948], ["Si", 0.8764, 0.1264, 0.1948], ["Ge", 0.6236, 0.8736, 0.1948], ["Si", 0.8764, 0.6264, 0.1948], ["Si", 0.9986, 0.2486, 0.1552], ["Ge", 0.2514, 0.0014, 0.1552], ["Si", 0.9986, 0.7486, 0.1552], ["Ge", 0.2514, 0.5014, 0.1552], ["Si", 0.4986, 0.2486, 0.1552], ["Ge", 0.7514, 0.0014, 0.1552], ["Si", 0.4986, 0.7486, 0.1552], ["Ge", 0.7514, 0.5014, 0.1552], ["Si", 0.1236, 0.1264, 0.1164], ["Si", 0.3764, 0.3736, 0.1164], ["Si", 0.1236, 0.6264, 0.1164], ["Si", 0.3764, 0.8736, 0.1164], ["Si", 0.6236, 0.1264, 0.1164], ["Si", 0.8764, 0.3736, 0.1164], ["Si", 0.6236, 0.6264, 0.1164], ["Si", 0.8764, 0.8736, 0.1164], ["Si", 0.9994, 0.9997, 0.0795], ["Si", 0.251, 0.2515, 0.0793], ["Si", 0.9977, 0.4997, 0.0768], ["Si", 0.2554, 0.7481, 0.0785], ["Si", 0.503, 0.9947, 0.0775], ["Si", 0.7498, 0.2541, 0.0786], ["Si", 0.4921, 0.5051, 0.0771], ["Si", 0.7524, 0.7482, 0.0789], ["Ge", 0.1237, 0.365, 0.0375], ["Si", 0.3827, 0.1335, 0.0425], ["Ge", 0.1209, 0.8683, 0.0412], ["Si", 0.3847, 0.6429, 0.0356], ["Ge", 0.6191, 0.3763, 0.0387], ["Si", 0.8855, 0.1349, 0.0425], ["Ge", 0.6227, 0.8598, 0.0366], ["Si", 0.8916, 0.6468, 0.0396], ["Si", 0.0192, 0.2217, 0.998], ["Ge", 0.2323, 0.0266, 0.0088], ["Si", 0.057, 0.7274, 0.9935], ["Ge", 0.2348, 0.5185, 0.0028], ["Si", 0.5318, 0.2143, 0.0023], ["Ge", 0.756, 0.0099, 0.0068], ["Si", 0.5333, 0.739, 0.984], ["Ge", 0.7335, 0.5394, 0.0088], ["O", 0.0808, 0.3859, 0.8319], ["O", 0.6342, 0.1117, 0.9951], ["Si", 0.5427, 0.9062, 0.9125], ["O", 0.4949, 0.7886, 0.6837], ["Si", 0.1018, 0.8772, 0.4575], ["Si", 0.5705, 0.4174, 0.8832], ["O", 0.0571, 0.0545, 0.8131], ["O", 0.9544, 0.2727, 0.9595], ["O", 0.1375, 0.6573, 0.7104], ["O", 0.2519, 0.8164, 0.6691], ["Ta", 0.7108, 0.0476, 0.5304], ["Ta", 0.2665, 0.8515, 0.9342], ["O", 0.5964, 0.9451, 0.5503], ["Ta", 0.8324, 0.3618, 0.9308], ["O", 0.7064, 0.4404, 0.8979], ["O", 0.5342, 0.3988, 0.6908], ["Ta", 0.9947, 0.9829, 0.5821], ["O", 0.9443, 0.0619, 0.8884], ["O", 0.4719, 0.5063, 0.9038], ["Si", 0.1937, 0.398, 0.8046], ["O", 0.8977, 0.2918, 0.7525], ["O", 0.8545, 0.0024, 0.6724], ["Ta", 0.0654, 0.6384, 0.4353], ["O", 0.0979, 0.6271, 0.8435], ["O", 0.421, 0.6966, 0.9515], ["O", 0.1558, 0.4613, 0.7634], ["O", 0.5961, 0.6007, 0.6538], ["O", 0.5127, 0.0357, 0.4283], ["O", 0.4284, 0.2719, 0.631], ["Si", 0.596, 0.1315, 0.4502], ["Si", 0.8596, 0.8605, 0.658], ["O", 0.9706, 0.7919, 0.9614], ["O", 0.6584, 0.3726, 0.6098], ["O", 0.6572, 0.732, 0.8081], ["O", 0.9605, 0.7949, 0.685], ["O", 0.4025, 0.8826, 0.9], ["O", 0.3639, 0.215, 0.725], ["O", 0.2631, 0.8115, 0.8183], ["Si", 0.5247, 0.6805, 0.7973], ["O", 0.6228, 0.8408, 0.8788], ["O", 0.2437, 0.2673, 0.7909], ["O", 0.9669, 0.2115, 0.6865], ["Si", 0.5946, 0.7457, 0.6528], ["O", 0.4087, 0.9732, 0.6457], ["Ta", 0.3213, 0.9006, 0.7747], ["O", 0.7275, 0.8011, 0.6622], ["O", 0.3054, 0.1612, 0.5125], ["O", 0.8367, 0.2177, 0.8201], ["O", 0.0844, 0.5805, 0.9919], ["O", 0.0361, 0.7602, 0.4761], ["O", 0.5735, 0.0952, 0.609], ["O", 0.825, 0.9272, 0.8243], ["O", 0.1717, 0.9577, 0.4895], ["O", 0.4558, 0.2962, 0.5483], ["O", 0.7682, 0.3499, 0.6909], ["Ta", 0.7019, 0.4625, 0.6542], ["Ta", 0.9195, 0.0709, 0.8366], ["Si", 0.8239, 0.3295, 0.7906], ["O", 0.6868, 0.3593, 0.7776], ["O", 0.8346, 0.5354, 0.6416], ["O", 0.1144, 0.1147, 0.9849], ["Ta", 0.9652, 0.5157, 0.8491], ["O", 0.6798, 0.2117, 0.4231], ["Si", 0.899, 0.3202, 0.7082], ["O", 0.5148, 0.2132, 0.4792], ["O", 0.3579, 0.9398, 0.7212], ["O", 0.9473, 0.437, 0.8948], ["O", 0.1365, 0.1342, 0.4015], ["O", 0.5337, 0.2752, 0.8881], ["O", 0.8053, 0.4668, 0.9684], ["Si", 0.3169, 0.4426, 0.4461], ["O", 0.0852, 0.1167, 0.5533], ["O", 0.3673, 0.0659, 0.7855], ["Ta", 0.4878, 0.9533, 0.5969], ["O", 0.4506, 0.786, 0.7723], ["O", 0.9102, 0.8683, 0.6147], ["O", 0.2824, 0.6537, 0.8981], ["O", 0.5668, 0.4418, 0.8382], ["O", 0.2004, 0.8014, 0.4323], ["Si", 0.5612, 0.4141, 0.7941], ["O", 0.1243, 0.6602, 0.3875], ["Ta", 0.2157, 0.0318, 0.5343], ["O", 0.4929, 0.2398, 0.9581], ["Ta", 0.9433, 0.9243, 0.9277], ["O", 0.1265, 0.8969, 0.566], ["O", 0.4695, 0.3023, 0.7844], ["O", 0.9936, 0.486, 0.4284], ["O", 0.8542, 0.8332, 0.8947], ["O", 0.6783, 0.195, 0.552], ["O", 0.9883, 0.4374, 0.7006], ["Si", 0.9805, 0.0796, 0.6688], ["O", 0.879, 0.7045, 0.4216], ["O", 0.6286, 0.6261, 0.9805], ["O", 0.576, 0.8516, 0.9536], ["O", 0.8509, 0.355, 0.3961], ["O", 0.6893, 0.0558, 0.4784], ["O", 0.3528, 0.9841, 0.5665], ["Ta", 0.401, 0.3155, 0.682], ["O", 0.1222, 0.9074, 0.9137], ["Si", 0.5795, 0.1923, 0.9235], ["Ta", 0.2726, 0.657, 0.8445], ["O", 0.3504, 0.3896, 0.4884], ["O", 0.8491, 0.6467, 0.8514], ["O", 0.6435, 0.614, 0.4053], ["O", 0.3102, 0.9756, 0.9661], ["O", 0.8343, 0.9969, 0.9609], ["O", 0.0163, 0.0892, 0.6244], ["O", 0.2143, 0.5467, 0.4511], ["O", 0.8735, 0.456, 0.8074], ["O", 0.4435, 0.6671, 0.835], ["Ta", 0.553, 0.257, 0.5901], ["O", 0.5294, 0.5481, 0.7753], ["O", 0.445, 0.4919, 0.4283], ["O", 0.015, 0.9633, 0.4318], ["O", 0.7225, 0.2276, 0.9307], ["O", 0.1627, 0.8608, 0.753], ["O", 0.3695, 0.877, 0.3952], ["Ta", 0.7572, 0.7928, 0.8498], ["O", 0.2671, 0.4266, 0.684], ["O", 0.0875, 0.0045, 0.6902], ["O", 0.1954, 0.7564, 0.9713], ["O", 0.2892, 0.4974, 0.8215], ["O", 0.5489, 0.7988, 0.612], ["O", 0.5699, 0.0511, 0.9117], ["Si", 0.373, 0.5764, 0.9293], ["Ta", 0.1202, 0.838, 0.7023], ["Si", 0.3821, 0.8821, 0.6804], ["O", 0.2779, 0.3207, 0.4225], ["Si", 0.4062, 0.2672, 0.5052], ["O", 0.8657, 0.9961, 0.5459], ["Ta", 0.1402, 0.4947, 0.7133], ["Si", 0.364, 0.2094, 0.7719], ["O", 0.2953, 0.4872, 0.9553]]}, "definitions": "The barrier for holes is the channel's valence edge less the insulator's, and that for electrons is the insulator's conduction edge less the channel's. By our own rule, the glass's valence edge passes over one filled level for every 20 anions, which in oxides usually puts it 0.2 to 0.7 eV under the highest, and with nitrogen can put it further. Its conduction edge passes over up to as many empty levels that are spread over fewer than ten atoms.", "run_times": ["r²SCAN and HSE06 on the channel's crystal in our DFT code (8 atoms): 120 s on 16 vCPUs (Intel Xeon).", "melt, quench and vibrations of the glass with PET-MAD, 6 runs (104 atoms): 1,718 to 2,191 s each on 4 vCPUs (AMD EPYC).", "r²SCAN relaxation of the glass in our DFT code, 6 runs (104 atoms): 182 to 539 s each on 16 vCPUs (AMD EPYC, Intel Xeon).", "levels of the glass in our DFT code, once with HSE06 and twice with dielectric-dependent PBE0, 6 runs (104 atoms): 229 to 577 s each on 16 vCPUs (AMD EPYC, Intel Xeon).", "melt and quench of the insulator on the channel with PET-MAD, 10 runs (221 atoms): 585 to 1,958 s each on 16 vCPUs (AMD EPYC, Intel Xeon).", "r²SCAN relaxation of the stack in our DFT code, 10 runs (221 atoms): 124 to 564 s each on 16 vCPUs (AMD EPYC, Intel Xeon)."]}